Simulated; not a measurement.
{"formula": "Y8PTe4Se3", "space_group": "R-3m", "property": "Bader charges", "method": {"name": "r²SCAN+rVV10, with Bader's analysis of the density", "program": "our DFT code", "known_error": "In our tests on over 100 crystals, our DFT code's and VASP's mean charges of an element differed by 0.01 e in the median, and by about 0.3 e at most, in perchlorates, where our DFT code's match a calculation with all the electrons."}, "notes": ["A Bader charge is not an oxidation state: in a salt it's usually smaller, and in an alloy it also counts how the atoms share the space.", "Our own script averages the atoms' charges, and gives any maximum of the density on a bond between two like atoms of a non-metal or metalloid to those atoms.", "Electrons between the atoms, as in an electride, count as an atom's unless the density has a maximum there.", "The values leave out spin–orbit coupling."], "values": {"mean_charges_e": {"Y": 1.67, "P": -2.34, "Te": -1.46, "Se": -1.72}, "mean_basin_volumes_Å3": {"Y": 16.5, "P": 31.5, "Te": 39.9, "Se": 31.8}}, "structure": {"cell": {"a": 8.323, "c": 20.933}, "sites": [["Y", "6c", 0, 0, 0.2609], ["Y", "18h", 0.1595, 0.8405, 0.0708], ["P", "3a", 0, 0, 0], ["Te", "3b", 0, 0, 0.5], ["Te", "9d", 0.5, 0, 0.5], ["Se", "9e", 0.5, 0, 0]], "relaxed_in": "r²SCAN+rVV10", "starting_structure": "a calculated one from the Alexandria database"}, "ground_state": {"method": "r²SCAN+rVV10", "program": "our DFT code", "energy_above_hull_meV_per_atom": 19, "magnetic_order": "none"}, "run_times": {"this_property": ["Our DFT code, r²SCAN+rVV10 single point with Bader charges (16 atoms, 8×8×8 k-mesh): 29 s on 16 vCPUs (Intel Xeon)."]}}